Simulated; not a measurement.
{"formula": "Mn4OF6", "space_group": "P4_2/nmc", "property": "surface energy and band edges", "of": {"face": "(2 0 1)", "termination": "3 F, with O at 0.24 Å, 3 F at 0.48 Å and 4 Mn at 0.81 Å beneath it as cut"}, "method": {"name": "r²SCAN+U (U = 1.7 eV on Mn) on a slab, with HSE06 for the band edges that are marked so", "program": "dft", "known_error": "Magnets with a gap are untested, and on ten faces of other crystals ionisation energies were on average 0.8 eV too low in r²SCAN and 0.4 eV off in HSE06, and up to 1.7 and 1.1 too low. No slab in those tests had a U."}, "notes": ["The slab was started in the crystal's magnetic order, and no other was tried at the face.", "The band edges are the crystal's own, and leave out the face's states in the gap.", "The moments are sizes, for each element's outermost atoms, however deep those lie. Each is within a sphere whose radius is about 0.4 of its atom's shortest bond, so a change in that bond at the face changes the value by that alone.", "The cut breaks 13.3 Mn–F (2.13 to 2.34 Å) and 2.2 Mn–O (2.05 Å) bonds per nm², for the two new faces together.", "With a U, the d or f electrons at a face may have several states, and no other was sought.", "The slab is bare and stoichiometric. A learned potential (PET-OMat) chose its cut and starting positions, from which r²SCAN+U relaxed it, with its middle held. A reconstruction may have been missed.", "The remaining notes are on the crystal's structure and ground state.", "In our tests on five chlorides and bromides, the gap in r²SCAN with a U was up to 1.5 eV too narrow. We have tested no fluoride, whose gap may be several eV too narrow.", "r²SCAN+U can choose the wrong magnetic order, or give one to a crystal that really has none."], "caution": "The crystal's structure or ground state is in some doubt; see the notes after the results.", "structure": {"origin_choice": 2, "cell": {"a": 7.169, "c": 5.151}, "sites": [["Mn", "8g", 0.25, 0.0003, 0.0557], ["O", "2a", 0.75, 0.25, 0.75], ["F", "4d", 0.25, 0.25, 0.3325], ["F", "8f", 0.5409, 0.4591, 0.25]], "relaxed_in": "r²SCAN+U (U = 1.7 eV on Mn)", "starting_structure": "a calculated one from the Materials Project", "slab": {"atoms": 132, "thickness_A": 17.7, "surface_cell": {"a": 7.17, "b": 12.55, "gamma": 90.0}}}, "values": {"surface_energy_J_per_m2": 0.57, "ionisation_energy_eV": 5.73, "electron_affinity_eV": 2.7, "ionisation_energy_hse06_eV": 6.4, "electron_affinity_hse06_eV": 2.29, "gap_at_face_eV": 2.9, "filled_surface_states_above_valence_top_eV": 0.13, "tensile_surface_stress_averaged_over_directions_N_per_m": 1.8, "outer_atoms_move_out_from_slab_middle_A": {"F": {"least": -0.1, "greatest": 0.07}}, "moment_within_spheres_of_topmost_atoms_μB": {"Mn": 4.14}, "their_moment_within_spheres_in_the_crystal_μB": {"Mn": 4.18}}, "ground_state": {"method": "r²SCAN+U", "program": "dft", "energy_above_hull_meV_per_atom": 4, "magnetic_order": "antiferromagnetic"}, "notes_on_the_results": {"notes": ["The remaining notes are on the crystal's structure and ground state.", "Learned potentials relaxed some other structures of this formula and put them higher, and DFT didn't calculate them, so one may still be lower.", "In its magnetic order, a distortion shifts atoms by up to 0.02 Å, which is averaged out in the structure that is given."]}, "run_times": {"this_property": ["The learned potential PET-OMat, first guess at the structure, which DFT may not use (22 atoms): 11 s on 4 vCPUs (AMD EPYC).", "The learned potential PET-OMat, screening and relaxations of candidate slabs, 4 runs: from 64 s (at most 96 atoms, 1 face) to 5.6 min (at most 96 atoms, 8 faces) on 16 vCPUs (AMD EPYC), summing to 14 min.", "r²SCAN+U relaxation in a fixed cell, 5 runs (spin-polarised, cell with vacuum): from 42 s (44 atoms, 12 k-points, 4 steps) to 9.6 min (132 atoms, 6 k-points, 5 steps) on 16 vCPUs, summing to 17 min.", "r²SCAN+U single point, 8 runs (spin-polarised, cell with vacuum): from 22 s (44 atoms, 12 k-points) to 5.0 min (132 atoms, 6 k-points) on 16 vCPUs, summing to 11 min.", "r²SCAN+U single point, 3 runs (22 atoms, spin-polarised): from 50 s (45 k-points) to 87 s (54 k-points) on 4 vCPUs (Intel Xeon), summing to 3.3 min.", "r²SCAN+U single point with band energies, 2 runs (spin-polarised, cell with vacuum): 5.1 min (66 atoms, 12 k-points, bands at 29 k-points) and 13 min (132 atoms, 6 k-points, bands at 17 k-points) on 16 vCPUs (Intel Xeon).", "r²SCAN+U single point with band energies, 2 runs (22 atoms, bands at 1 k-point, spin-polarised): 31 s (24 k-points) and 38 s (36 k-points) on 4 vCPUs (Intel Xeon).", "HSE06 single point, 3 runs (spin-polarised): from 66 s (22 atoms, 24 k-points) to 3.0 min (44 atoms, 6 k-points, cell with vacuum) on 16 vCPUs, summing to 6.7 min.", "Together these used 18 vCPU-hours.", "These runs were for 3 cuts of its faces together."]}}